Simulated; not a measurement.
{"material": "LaGaO₃/LaAlO₃ on LaAlO₃(001)", "family": "junctions of perovskite oxides", "design": {"substrate": "LaAlO3", "face": "001", "first": "LaGaO3", "second": "LaAlO3"}, "junction": "LaGaO₃/LaAlO₃ on LaAlO₃(001)", "structure": "perovskite", "substrate": "LaAlO₃", "face": "(001)", "method": {"program": "dft", "version": "0.2.0 for most permittivities and relaxations of superlattices", "settings": "PAW at 520 eV. Each layer is relaxed in r²SCAN as a strained bulk crystal. Its band edges are those of a dielectric-dependent hybrid, which is PBE0 with its share of exact exchange set once to the inverse of the layer's electronic permittivity in r²SCAN. r²SCAN adds the shifts from a finer k-mesh and from spin–orbit coupling. The potentials at the atoms of an r²SCAN superlattice line up the two layers, whose middles are held while the interfaces relax, and the barriers are the mean of its two interfaces'."}, "check_against_measurements": {"summary": "The barrier for holes was compared with five measured junctions (Schafranek et al., 2011; Treske et al., 2015; Baniecki et al., 2017; Kim et al., 2019; Hoffmann et al., 2026), which are too few for a verdict. Two of the five are photoemission values that their authors think 0.3 and 0.4 eV too small, and two more junctions were left out since laboratories disagree. Its mean error was 0.58 eV in a value, more than the measured values' mean size of 0.34 eV, and 0.43 eV in a change between two junctions, which beats predicting no change (0.73 eV) only through one of the five. Two barriers calculated as 1.1 eV were measured as 0.16 and 0.30 eV, and one calculated as −0.54 eV as 0.15 eV. HSE06, which hadn't been chosen beforehand, did better on the same five, with 0.37 eV in a value and 0.16 eV in a change. The barrier for electrons did worse than predicting no change, with a mean error of 1.2 eV on six junctions, whose values were derived from valence offsets and gaps, or from tunnelling fits that their authors call underestimates (Kim et al., 2017 and 2019; Cho et al., 2021). Alloys and the gaps are unchecked.", "properties": {"barrier for holes": {"bar": "missed, with too few cases, an error in a change of 0.43 eV, against a bar of 0.35 and 0.73 for predicting no change, and an error in a value of 0.58 eV, against a bar of 0.17", "least_change_taken_as_resolved": "0.75 eV"}}, "failed": {"barrier for electrons": "an error in a change of 0.83 eV, against a bar of 0.13 and 0.27 for predicting no change"}}, "warnings": "An alloy is one small ordered cell, the interfaces are undoped, and the atoms don't vibrate. Whether a layer could be grown, or would relax its strain, separate or take another structure, is untested. Each bulk layer keeps a centre of inversion, so a ferroelectric is calculated unpolarised. The superlattice's free planes can polarise. In five junctions with a titanate, barring their moves in the plane changed the r²SCAN line-up by up to 0.05 eV. Relaxed in the DFT code's r²SCAN, eleven alloys' lattice constants lay from 0.1% below to 0.8% above the interpolated ones, so an alloy's strains can be out by that much. Two B cations in equal amounts are in rock-salt order, whose gap may be far from a random alloy's. The layers share an AO plane at one interface and a BO₂ plane at the other, and the barriers are the mean of the two. Those planes leave no charge even where the cations' valences differ, so any electron gas is left out.", "definitions": "The barrier for electrons is the second layer's conduction edge less the first's, and that for holes is the first's valence edge less the second's. Of the four methods, the last is the result, and the only one that the check against measurements speaks of. The substrate only sets the lattice in the plane. Strain is positive under tension, against a lattice that in an alloy is interpolated linearly between calculated ones.", "barriers_from_the_first_layer_into_the_second_eV": {"r²SCAN": {"electrons": 0.205, "holes": 0.049}, "HSE06": {"electrons": 0.16, "holes": 0.064}, "dielectric-dependent hybrid": {"electrons": 0.194, "holes": 0.138}, "that hybrid with spin–orbit coupling": {"electrons": 0.193, "holes": 0.139}}, "calculated_alignment": "straddling (type I)", "layers": [{"material": "LaGaO₃", "is_an_ordered_model_of_an_alloy": false, "strains_along_the_cell_vectors_in_the_plane_percent": [-2.65, -2.65], "principal_strains_in_the_plane_percent": [-2.65, -2.65], "strain_along_the_growth_percent": 2.48, "mean_bonds_A": {"Ga–O": 1.958}, "mean_B_O_B_angles_degrees": {"in the plane": 157.1, "across the plane": 169.9}, "electronic_permittivity_r2scan": 4.66, "share_of_exact_exchange": 0.215, "orbitals_of_the_edges_r2scan": {"valence": {"O 2p": 0.943, "Ga 3d": 0.006, "La 5p": 0.018, "La 5d": 0.019, "La 4f": 0.013}, "conduction": {"O 2s": 0.043, "O 2p": 0.048, "La 5d": 0.864, "La 4f": 0.045}}, "gap_eV": {"r²SCAN": 3.984, "HSE06": 4.912, "dielectric-dependent hybrid": 5.347, "that hybrid with spin–orbit coupling": 5.348}, "structure_before_relaxing_A": {"symbols": ["O", "O", "O", "O", "O", "O", "O", "O", "O", "O", "O", "O", "Ga", "Ga", "Ga", "Ga", "La", "La", "La", "La"], "cell": [[5.363, 0.0, 0.0], [0.0, 5.363, 0.0], [0.0, 0.0, 7.916559]], "positions": [[1.206675, 1.474825, -0.197937], [3.888175, 1.206675, 0.197937], [1.474825, 4.156325, -0.197937], [4.156325, 3.888175, 0.197937], [0.268119, 0.0, 1.97914], [2.413381, 2.6815, 1.97914], [1.474825, 1.206675, 4.156216], [4.156325, 1.474825, 3.760343], [1.206675, 3.888175, 4.156216], [3.888175, 4.156325, 3.760343], [-0.268119, 0.0, 5.937419], [2.949619, 2.6815, 5.937419], [0.0, 0.0, 0.0], [2.6815, 2.6815, 0.0], [0.0, 0.0, 3.958279], [2.6815, 2.6815, 3.958279], [2.6815, 0.0, 1.97914], [0.0, 2.6815, 1.97914], [2.6815, 0.0, 5.937419], [0.0, 2.6815, 5.937419]]}, "structure_after_relaxing_A": {"symbols": ["O", "O", "O", "O", "O", "O", "O", "O", "O", "O", "O", "O", "Ga", "Ga", "Ga", "Ga", "La", "La", "La", "La"], "cell": [[5.363, 0.0, 0.0], [0.0, 5.363, 0.0], [0.0, -0.080652, 7.98294]], "positions": [[1.084162, 1.517995, 7.859433], [3.765662, 1.082853, 0.123507], [1.597338, 4.199495, 7.859433], [4.278838, 3.764353, 0.123507], [0.17605, -0.020163, 1.995735], [2.50545, 2.661337, 1.995735], [1.597338, 1.042527, 4.114977], [4.278838, 1.558321, 3.867963], [1.084162, 3.724027, 4.114977], [3.765662, 4.239821, 3.867963], [5.18695, -0.060489, 5.987205], [2.85755, 2.621011, 5.987205], [0.0, 0.0, 0.0], [2.6815, 2.6815, -0.0], [0.0, -0.040326, 3.99147], [2.6815, 2.641174, 3.99147], [2.675591, -0.020163, 1.995735], [0.005909, 2.661337, 1.995735], [2.687409, -0.060489, 5.987205], [-0.005909, 2.621011, 5.987205]]}}, {"material": "LaAlO₃", "is_an_ordered_model_of_an_alloy": false, "strains_along_the_cell_vectors_in_the_plane_percent": [0.0, 0.0], "principal_strains_in_the_plane_percent": [-0.0, -0.0], "strain_along_the_growth_percent": -0.12, "mean_bonds_A": {"Al–O": 1.902}, "mean_B_O_B_angles_degrees": {"in the plane": 171.7, "across the plane": 168.6}, "electronic_permittivity_r2scan": 4.4, "share_of_exact_exchange": 0.227, "orbitals_of_the_edges_r2scan": {"valence": {"O 2p": 0.941, "La 5d": 0.051}, "conduction": {"O 2s": 0.064, "O 2p": 0.017, "La 5d": 0.891, "La 4f": 0.027}}, "gap_eV": {"r²SCAN": 4.238, "HSE06": 5.136, "dielectric-dependent hybrid": 5.679, "that hybrid with spin–orbit coupling": 5.68}, "structure_before_relaxing_A": {"symbols": ["O", "O", "O", "O", "O", "O", "O", "O", "O", "O", "O", "O", "Al", "Al", "Al", "Al", "La", "La", "La", "La"], "cell": [[5.363, 0.0, 0.0], [0.0, 5.363, 0.0], [0.0, 0.0, 7.584]], "positions": [[1.206675, 1.474825, -0.189611], [3.888175, 1.206675, 0.189611], [1.474825, 4.156325, -0.189611], [4.156325, 3.888175, 0.189611], [0.268135, 0.0, 1.896], [2.413365, 2.6815, 1.896], [1.206675, 1.474825, 3.981611], [3.888175, 1.206675, 3.602389], [1.474825, 4.156325, 3.981611], [4.156325, 3.888175, 3.602389], [-0.268135, 0.0, 5.688], [2.949635, 2.6815, 5.688], [0.0, 0.0, 0.0], [2.6815, 2.6815, 0.0], [0.0, 0.0, 3.792], [2.6815, 2.6815, 3.792], [2.6815, 0.0, 1.896], [0.0, 2.6815, 1.896], [2.6815, 0.0, 5.688], [0.0, 2.6815, 5.688]]}, "structure_after_relaxing_A": {"symbols": ["O", "O", "O", "O", "O", "O", "O", "O", "O", "O", "O", "O", "Al", "Al", "Al", "Al", "La", "La", "La", "La"], "cell": [[5.363, 0.0, 0.0], [0.0, 5.363, 0.0], [0.0, 0.0, 7.57505]], "positions": [[1.338779, 1.342792, 7.438268], [4.020279, 1.338708, 0.136782], [1.342721, 4.024292, 7.438268], [4.024221, 4.020208, 0.136782], [0.189403, 0.000193, 1.893763], [2.492097, 2.681693, 1.893763], [1.338779, 1.342792, 3.924307], [4.020279, 1.338708, 3.650743], [1.342721, 4.024292, 3.924307], [4.024221, 4.020208, 3.650743], [5.173597, -0.000193, 5.681288], [2.870903, 2.681307, 5.681288], [0.0, -0.0, 0.0], [2.6815, 2.6815, 0.0], [0.0, -0.0, 3.787525], [2.6815, 2.6815, 3.787525], [2.685952, -0.001027, 1.893763], [-0.004452, 2.680473, 1.893763], [2.677048, 0.001027, 5.681288], [0.004452, 2.682527, 5.681288]]}}], "superlattice": {"thicknesses_A": {"LaAlO₃": 20.8, "LaGaO₃": 25.9}, "atoms_held": [1, 3, 6, 8, 11, 14, 17, 20, 23, 26, 29, 31, 34, 36, 39, 42, 45, 48, 51, 53, 56, 59, 63, 66, 70, 73, 76, 79, 82, 85, 89, 92, 95, 98, 102, 105, 108, 111, 115, 118], "structure_before_relaxing_A": {"symbols": ["O", "O", "O", "O", "O", "O", "O", "O", "O", "O", "O", "O", "O", "O", "O", "O", "O", "O", "O", "O", "O", "O", "O", "O", "O", "O", "O", "O", "O", "O", "O", "O", "O", "Al", "Al", "Al", "Al", "Al", "Al", "Al", "Al", "Al", "Al", "Al", "La", "La", "La", "La", "La", "La", "La", "La", "La", "La", "La", "O", "O", "O", "O", "O", "O", "O", "O", "O", "O", "O", "O", "O", "O", "O", "O", "O", "O", "O", "O", "O", "O", "O", "O", "O", "O", "O", "O", "O", "O", "O", "O", "O", "O", "O", "O", "O", "O", "O", "Ga", "Ga", "Ga", "Ga", "Ga", "Ga", "Ga", "Ga", "Ga", "Ga", "Ga", "Ga", "Ga", "La", "La", "La", "La", "La", "La", "La", "La", "La", "La", "La", "La", "La"], "cell": [[5.363, 0.0, 0.0], [0.0, 5.363, 0.0], [0.0, -0.262119, 46.775942]], "positions": [[1.338779, 1.080673, 46.63916], [1.338779, 1.342792, 7.438268], [1.338779, 1.342792, 15.013318], [4.020279, 1.338708, 7.711832], [4.020279, 1.338708, 15.286882], [1.342721, 3.762173, 46.63916], [1.342721, 4.024292, 7.438268], [1.342721, 4.024292, 15.013318], [4.024221, 4.020208, 7.711832], [4.024221, 4.020208, 15.286882], [0.189403, 0.000193, 1.893763], [0.189403, 0.000193, 9.468813], [0.189403, 0.000193, 17.043863], [2.492097, 2.681693, 1.893763], [2.492097, 2.681693, 9.468813], [2.492097, 2.681693, 17.043863], [1.338779, 1.342792, 3.924307], [1.338779, 1.342792, 11.499357], [1.338779, 1.342792, 19.074407], [4.020279, 1.338708, 3.650743], [4.020279, 1.338708, 11.225793], [4.020279, 1.338708, 18.800843], [1.342721, 4.024292, 3.924307], [1.342721, 4.024292, 11.499357], [1.342721, 4.024292, 19.074407], [4.024221, 4.020208, 3.650743], [4.024221, 4.020208, 11.225793], [4.024221, 4.020208, 18.800843], [5.173597, -0.000193, 5.681288], [5.173597, -0.000193, 13.256338], [2.870903, 2.681307, 5.681288], [2.870903, 2.681307, 13.256338], [2.870903, 2.681307, 20.831388], [0.0, 0.0, -0.0], [0.0, 0.0, 7.57505], [0.0, 0.0, 15.1501], [2.6815, 2.6815, 7.57505], [2.6815, 2.6815, 15.1501], [0.0, 0.0, 3.787525], [0.0, 0.0, 11.362575], [0.0, 0.0, 18.937625], [2.6815, 2.6815, 3.787525], [2.6815, 2.6815, 11.362575], [2.6815, 2.6815, 18.937625], [2.685952, -0.001027, 1.893763], [2.685952, -0.001027, 9.468813], [2.685952, -0.001027, 17.043863], [5.358548, 2.680473, 1.893763], [5.358548, 2.680473, 9.468813], [5.358548, 2.680473, 17.043863], [2.677048, 0.001027, 5.681288], [2.677048, 0.001027, 13.256338], [0.004452, 2.682527, 5.681288], [0.004452, 2.682527, 13.256338], [0.004452, 2.682527, 20.831388], [1.084162, 1.578484, 22.703615], [1.084162, 1.497832, 30.686556], [1.084162, 1.41718, 38.669496], [3.765662, 1.06269, 22.95063], [3.765662, 0.982038, 30.933569], [3.765662, 0.901386, 38.91651], [3.765662, 1.082853, 0.123507], [1.597338, 4.259984, 22.703615], [1.597338, 4.179332, 30.686556], [1.597338, 4.09868, 38.669496], [4.278838, 3.74419, 22.95063], [4.278838, 3.663538, 30.933569], [4.278838, 3.582886, 38.91651], [4.278838, 3.764353, 0.123507], [0.17605, -0.040326, 24.822857], [0.17605, -0.120978, 32.805798], [0.17605, -0.20163, 40.788738], [2.50545, 2.641174, 24.822857], [2.50545, 2.560522, 32.805798], [2.50545, 2.47987, 40.788738], [1.597338, 1.022364, 26.9421], [1.597338, 0.941712, 34.92504], [1.597338, 0.86106, 42.90798], [4.278838, 1.538158, 26.695085], [4.278838, 1.457506, 34.678026], [4.278838, 1.376854, 42.660966], [1.084162, 3.703864, 26.9421], [1.084162, 3.623212, 34.92504], [1.084162, 3.54256, 42.90798], [3.765662, 4.219658, 26.695085], [3.765662, 4.139006, 34.678026], [3.765662, 4.058354, 42.660966], [5.18695, 0.0, 20.831388], [5.18695, -0.080652, 28.814328], [5.18695, -0.161304, 36.797268], [5.18695, -0.241956, 44.780208], [2.85755, 2.600848, 28.814328], [2.85755, 2.520196, 36.797268], [2.85755, 2.439544, 44.780208], [0.0, -0.020163, 22.827122], [0.0, -0.100815, 30.810062], [0.0, -0.181467, 38.793002], [2.6815, 2.661337, 22.827122], [2.6815, 2.580685, 30.810062], [2.6815, 2.500033, 38.793002], [2.6815, 2.6815, 0.0], [0.0, -0.060489, 26.818592], [0.0, -0.141141, 34.801532], [0.0, -0.221793, 42.784472], [2.6815, 2.621011, 26.818592], [2.6815, 2.540359, 34.801532], [2.6815, 2.459707, 42.784472], [2.675591, -0.040326, 24.822857], [2.675591, -0.120978, 32.805798], [2.675591, -0.20163, 40.788738], [0.005909, 2.641174, 24.822857], [0.005909, 2.560522, 32.805798], [0.005909, 2.47987, 40.788738], [2.687409, 0.0, 20.831388], [2.687409, -0.080652, 28.814328], [2.687409, -0.161304, 36.797268], [2.687409, -0.241956, 44.780208], [5.357091, 2.600848, 28.814328], [5.357091, 2.520196, 36.797268], [5.357091, 2.439544, 44.780208]]}, "structure_after_relaxing_A": {"symbols": ["O", "O", "O", "O", "O", "O", "O", "O", "O", "O", "O", "O", "O", "O", "O", "O", "O", "O", "O", "O", "O", "O", "O", "O", "O", "O", "O", "O", "O", "O", "O", "O", "O", "Al", "Al", "Al", "Al", "Al", "Al", "Al", "Al", "Al", "Al", "Al", "La", "La", "La", "La", "La", "La", "La", "La", "La", "La", "La", "O", "O", "O", "O", "O", "O", "O", "O", "O", "O", "O", "O", "O", "O", "O", "O", "O", "O", "O", "O", "O", "O", "O", "O", "O", "O", "O", "O", "O", "O", "O", "O", "O", "O", "O", "O", "O", "O", "O", "Ga", "Ga", "Ga", "Ga", "Ga", "Ga", "Ga", "Ga", "Ga", "Ga", "Ga", "Ga", "Ga", "La", "La", "La", "La", "La", "La", "La", "La", "La", "La", "La", "La", "La"], "cell": [[5.363, 0.0, 0.0], [0.0, 5.363, 0.0], [0.0, -0.262119, 46.775942]], "positions": [[1.127311, 1.257506, 46.602078], [1.338779, 1.342792, 7.438268], [1.300812, 1.378814, 15.018158], [4.020279, 1.338708, 7.711832], [3.982858, 1.299601, 15.281077], [1.499822, 3.990075, 46.597627], [1.342721, 4.024292, 7.438268], [1.380376, 4.060342, 15.018181], [4.024221, 4.020208, 7.711832], [4.061255, 3.981144, 15.281169], [0.171343, 0.015091, 1.875058], [0.189403, 0.000193, 9.468813], [0.178063, -0.007748, 17.044129], [2.502645, 2.696856, 1.910978], [2.492097, 2.681693, 9.468813], [2.502722, 2.673653, 17.044116], [1.411925, 1.27016, 3.914022], [1.338779, 1.342792, 11.499357], [1.427612, 1.243967, 19.0646], [4.092936, 1.414058, 3.65978], [4.020279, 1.338708, 11.225793], [4.111431, 1.421793, 18.814802], [1.267599, 3.954371, 3.914874], [1.342721, 4.024292, 11.499357], [1.252871, 3.92546, 19.06455], [3.952343, 4.096579, 3.660071], [4.024221, 4.020208, 11.225793], [3.932107, 4.10324, 18.814729], [5.178074, 0.005746, 5.680922], [5.173597, -0.000193, 13.256338], [2.864766, 2.686722, 5.682], [2.870903, 2.681307, 13.256338], [2.858533, 2.657772, 20.832293], [0.001541, 0.016177, -0.047605], [0.0, -0.0, 7.57505], [-0.002286, -0.00092, 15.149485], [2.6815, 2.6815, 7.57505], [2.683422, 2.680584, 15.149486], [-0.003075, 0.000821, 3.783463], [0.0, 0.0, 11.362575], [0.001447, -0.006378, 18.934601], [2.684388, 2.682084, 3.796924], [2.6815, 2.6815, 11.362575], [2.679062, 2.675063, 18.934589], [2.679687, -0.006536, 1.886734], [2.685952, -0.001027, 9.468813], [2.683768, 0.004421, 17.042867], [5.360687, 2.675243, 1.886374], [5.358548, 2.680473, 9.468813], [5.359941, 2.685901, 17.042885], [2.677558, -0.012181, 5.682134], [2.677048, 0.001027, 13.256338], [0.00454, 2.669321, 5.682128], [0.004452, 2.682527, 13.256338], [-0.001899, 2.683859, 20.846198], [1.086488, 1.563806, 22.705958], [1.084162, 1.497832, 30.686556], [1.083322, 1.420541, 38.670071], [3.768802, 1.055101, 22.958613], [3.765662, 0.982038, 30.933569], [3.76375, 0.902988, 38.913446], [3.858538, 1.142762, 0.069824], [1.593909, 4.245317, 22.706054], [1.597338, 4.179332, 30.686556], [1.597673, 4.101396, 38.670167], [4.27454, 3.736601, 22.958539], [4.278838, 3.663538, 30.933569], [4.279843, 3.584301, 38.913871], [4.236865, 3.875066, 0.066214], [0.177101, -0.049921, 24.825295], [0.17605, -0.120978, 32.805798], [0.173598, -0.194624, 40.787793], [2.503838, 2.631852, 24.825346], [2.50545, 2.560522, 32.805798], [2.508424, 2.4853, 40.786289], [1.597331, 1.016226, 26.943678], [1.597338, 0.941712, 34.92504], [1.595597, 0.86909, 42.904098], [4.27879, 1.531681, 26.69742], [4.278838, 1.457506, 34.678026], [4.279188, 1.383831, 42.661446], [1.084063, 3.697631, 26.943752], [1.084162, 3.623212, 34.92504], [1.082072, 3.551102, 42.90157], [3.765799, 4.213095, 26.697655], [3.765662, 4.139006, 34.678026], [3.766346, 4.067079, 42.660077], [5.184641, -0.023478, 20.832293], [5.187258, -0.084075, 28.815381], [5.18695, -0.161304, 36.797268], [5.190924, -0.231986, 44.799483], [2.857374, 2.597239, 28.815371], [2.85755, 2.520196, 36.797268], [2.854986, 2.455707, 44.760071], [-0.002262, -0.030313, 22.826723], [0.0, -0.100815, 30.810062], [-0.000652, -0.178965, 38.793466], [2.682571, 2.651369, 22.826709], [2.6815, 2.580685, 30.810062], [2.68174, 2.502355, 38.790896], [2.678588, 2.697816, -0.048636], [0.000347, -0.066717, 26.819995], [0.0, -0.141141, 34.801532], [-0.002034, -0.214051, 42.792457], [2.681189, 2.614907, 26.819985], [2.6815, 2.540359, 34.801532], [2.681244, 2.467301, 42.776413], [2.674563, -0.048974, 24.827], [2.675591, -0.120978, 32.805798], [2.673358, -0.197219, 40.786354], [0.006371, 2.632493, 24.826691], [0.005909, 2.560522, 32.805798], [0.005853, 2.484114, 40.786371], [2.682117, 0.002491, 20.846344], [2.688321, -0.083258, 28.815551], [2.687409, -0.161304, 36.797268], [2.68626, -0.237285, 44.772128], [5.356246, 2.598212, 28.815507], [5.357091, 2.520196, 36.797268], [5.360119, 2.44597, 44.772505]]}}, "run_times": ["r²SCAN relaxation of a strained layer in the DFT code, 4 runs (20 atoms): 16 to 51 s each on 16 vCPUs (AMD EPYC).", "r²SCAN bands and permittivity of a strained layer in the DFT code, 2 runs (20 atoms): 68 to 91 s each on 16 vCPUs (AMD EPYC).", "r²SCAN, HSE06, dielectric-dependent hybrid and spin–orbit levels of a strained layer in the DFT code, 2 runs (20 atoms): 93 to 105 s each on 16 vCPUs (AMD EPYC).", "r²SCAN relaxation of the superlattice (120 atoms): 143 s on 16 vCPUs (AMD EPYC)."]}